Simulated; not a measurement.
{"formula": "Ba2Mn2S5", "space_group": "P4/mmm", "property": "Bader charges", "method": {"name": "r²SCAN, with Bader's analysis of the density", "program": "our DFT code", "known_error": "In our tests on over 100 crystals, our DFT code's and VASP's mean charges of an element differed by 0.01 e in the median, and by about 0.3 e at most, in perchlorates, where our DFT code's match a calculation with all the electrons."}, "notes": ["Sites are numbered by element in the order of the structure's list, and are given only where an element's atoms differ by 0.05 e or more.", "A Bader charge is not an oxidation state: in a salt it's usually smaller, and in an alloy it also counts how the atoms share the space.", "Our own script averages the atoms' charges, and gives any maximum of the density on a bond between two like atoms of a non-metal or metalloid to those atoms.", "Electrons between the atoms, as in an electride, count as an atom's unless the density has a maximum there.", "The remaining notes are on the crystal's structure and ground state.", "Without a U, r²SCAN can turn an insulating sulfide or selenide with moments into a metal, as r²SCAN did GaV₄S₈ in our tests, though most such metals had no gap in HSE06 either.", "r²SCAN can give a metal moments that are too large, or that the real one lacks, and can choose the wrong order."], "caution": "The crystal's structure or ground state is in some doubt; see the notes after the results.", "values": {"mean_charges_e": {"Ba": 1.52, "Mn": 1.28, "S": -1.12}, "charges_of_unlike_sites_e": {"Ba1": 1.56, "Ba2": 1.48}, "mean_basin_volumes_Å3": {"Ba": 26.3, "Mn": 12.2, "S": 27.9}}, "structure": {"cell": {"a": 4.759, "c": 9.57}, "sites": [["Ba", "1a", 0, 0, 0], ["Ba", "1b", 0, 0, 0.5], ["Mn", "2h", 0.5, 0.5, 0.2416], ["S", "1c", 0.5, 0.5, 0], ["S", "4i", 0, 0.5, 0.2769]], "relaxed_in": "r²SCAN", "starting_structure": "a calculated one from the Alexandria database"}, "ground_state": {"method": "r²SCAN", "program": "our DFT code", "energy_above_hull_meV_per_atom": 93, "magnetic_order": "antiferromagnetic", "kind_of_order_is_decided_in_this_method": false}, "notes_on_the_results": {"notes": ["The remaining notes are on the crystal's structure and ground state.", "The magnetic order is undecided, since the lowest states are too close to rank with confidence."]}, "run_times": {"this_property": ["Our DFT code, r²SCAN single point with Bader charges (18 atoms, 256 k-points, spin-polarised): 22 s on 16 vCPUs (AMD EPYC)."]}}